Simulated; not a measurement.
{"what": "The passage of one Au atom through monolayer 1H-WS₂ with no defect.", "series": ["Metals through monolayer 1H-WS₂ with no defect (the metal changes)", "Au through openings in monolayer 1H-WS₂ (the opening changes)", "Au through sheets with no defect (the sheet changes)"], "method": "Plane-wave PAW DFT in our DFT code, with a smooth cutoff about 420 eV, Gaussian smearing of 0.01 eV, a dipole correction and a search for lower electronic states at each minimum and top. Structures, and every value that names no other method, are from r²SCAN+rVV10 on Γ alone, at its own lattice constant. The values of HSE06+rVV10, rev-vdW-DF2, RPBE are single points at those structures, and not their own minima or saddles. HSE06's rVV10 has our DFT code's own fitted damping. RPBE has no dispersion. Each value under energies includes the change that r²SCAN+rVV10 gave on a Γ-centred 3×3 k-mesh. The periodic cell is neutral, with one guest, and the sheet free-standing, with no substrate, metal film or field. Energies are static, with no zero-point or thermal terms, and with collinear spin and no spin–orbit coupling.", "search": "The learned potential PET-MAD-S 1.6 proposed the structures: it dropped the atom on up to ten spots of each face (or of one, where they're alike) and put it at 16 random places in the sheet, all within 2.4 Å of the cell's middle, and relaxed 14 ways through, of which 2 had their minima relaxed in DFT. The minima and tops given here were then relaxed in r²SCAN+rVV10, with every atom free and the cell fixed, the tops by a climbing elastic band. The atom was also dropped on any of the usual sites that those lacked in r²SCAN+rVV10 itself. The path is the lowest over all those hops, which may be joined through copies by symmetry. Hops that looked far lower than the highest weren't climbed. No path was tried on which the atom stays behind in place of one of the sheet's, so a lower route may exist. The landings and the path were chosen on the coarser k-mesh. In choosing the deepest minimum, one more within 0.15 eV of the lowest was also compared on the finer one.", "lab_check": "The barriers are unchecked, as we found no measured one for a metal's passage through a known opening. Against related measurements, mostly on supported sheets or bulk crystals, r²SCAN+rVV10 missed two of our marks. Taking a top under the free atom's energy plus 0.3 eV as passable, it gave 4 of 5 reported outcomes (3 of them inferred with DFT's help), but not the only one that was blocked, Au at bilayer silica. For K on graphene it gave a binding 46% (0.46 eV) stronger, and a height just over 7% lower, than those on graphite, against marks of 25% and 7%. It met our marks on 6 bond lengths in graphene's holes (1.2% off on average; 4 are EXAFS fits of N-doped carbon powders) and on adatoms' sites and magnetism (5 of 6 right, but not Co's site).", "known_errors": "The search can miss a lower path or minimum. A second one, with other random starts and twice the effort, moved 5 of 58 random cases' barriers by over 0.1 eV: one down by 0.4 eV (53%), and four up by 8 to 14%. Another learned potential led DFT to a barrier over 0.1 eV lower in 2 of 27 (by 4 to 5%), and to such a deeper minimum in 1 of 28 (by 7% of its binding). Cells about twice as large moved 10 barriers by 0.05 eV on average (1.5% of their mean, but 45% of the smallest), and their binding energies by up to 7%, though the cases that depend most on the k-mesh weren't among them. In 4 cases VASP, on the same structures, differed by up to 0.02 eV in the barrier (at most 8%) and up to 0.13 eV in the binding energy (29% of that one).", "definitions": "A minimum counts if the guest has pulled none of the sheet's atoms from its place, or else only where no other was found. A landing is the lowest such one that an atom dropped from that side relaxed into, which can lie within the sheet, or at which the proposed paths stopped at over 2.1 Å from the middle on that side, if the way from there has the same top. A barrier is the path's top over that landing, so it leaves out the energy to get away again afterwards. The binding energy is the free atom's and the empty sheet's, less that of the deepest minimum that counts, which needn't lie on the path. A height is over the sheet's middle plane, as that lies about the atom. The solid metal is fcc Au.", "empty_sheet": {"cell": "W27S54", "unstrained_lattice_constant_A": 3.17, "faces_are_alike": true, "widest_straight_channel_radius_to_the_nuclei_A": 1.83, "cell_moment_muB": {"r²SCAN+rVV10": 0.0, "HSE06+rVV10": 0.0, "rev-vdW-DF2": 0.0, "RPBE": 0.0}, "highest_filled_and_lowest_empty_level_from_the_upper_vacuum_eV": {"r²SCAN+rVV10": [-5.95, -3.98], "HSE06+rVV10": [-6.19, -3.83]}}, "free_atom_moment_muB": {"r²SCAN+rVV10": 1.0, "HSE06+rVV10": 1.0, "rev-vdW-DF2": 1.0, "RPBE": 1.0}, "energies": {"barrier_from_above_eV": {"r²SCAN+rVV10": 7.14, "HSE06+rVV10": 6.88, "rev-vdW-DF2": 7.22, "RPBE": 7.98}, "binding_energy_eV": {"r²SCAN+rVV10": 0.97, "HSE06+rVV10": 0.73, "rev-vdW-DF2": 0.82, "RPBE": 0.25}, "top_over_the_free_atom_eV": {"r²SCAN+rVV10": 6.18, "HSE06+rVV10": 6.15, "rev-vdW-DF2": 6.4, "RPBE": 7.73}, "deepest_minimum_over_the_solid_metal_eV": {"r²SCAN+rVV10": 2.85}, "top_over_the_solid_metal_eV": {"r²SCAN+rVV10": 9.99}}, "agreement": {"barrier_from_above": "The 4 functionals span 1.10 eV (15% of r²SCAN+rVV10's value), and agree on the sign.", "binding_energy": "The 4 functionals span 0.72 eV (74% of r²SCAN+rVV10's value), and agree on the sign.", "top_over_the_free_atom": "The 4 functionals span 1.58 eV (26% of r²SCAN+rVV10's value), and agree on the sign."}, "rates": {"about": "log₁₀ of the passages a second of an atom at the upper landing, by Arrhenius's law with an assumed, and not calculated, attempt frequency of 10¹³ per second. It leaves out getting away on the far side, and the atom's leaving by easier ways.", "at_100_C": {"r²SCAN+rVV10": -83.4, "HSE06+rVV10": -79.9, "rev-vdW-DF2": -84.5, "RPBE": -94.8, "spread_in_decades": 14.9}, "at_400_C": {"r²SCAN+rVV10": -40.5, "HSE06+rVV10": -38.5, "rev-vdW-DF2": -41.1, "RPBE": -46.7, "spread_in_decades": 8.2}}, "landing_from_above": {"height_A": 3.87, "nearest_neighbours_A": {"S": [2.32]}, "guest_hirshfeld_moment_muB": 0.68, "guest_bader_charge_e": -0.08, "largest_move_of_a_sheet_atom_A": 0.03, "cell_moment_muB": {"r²SCAN+rVV10": 1.0, "HSE06+rVV10": 1.0, "rev-vdW-DF2": 1.0, "RPBE": 1.0}, "highest_filled_and_lowest_empty_level_from_the_upper_vacuum_eV": {"r²SCAN+rVV10": [-5.2, -4.3], "HSE06+rVV10": [-5.18, -4.03]}}, "top_of_the_path": {"height_A": -0.0, "nearest_neighbours_A": {"S": [2.36, 2.36], "W": [2.42, 2.62, 2.76, 3.07]}, "guest_hirshfeld_moment_muB": 0.08, "guest_bader_charge_e": -0.22, "sheet_bonds_opened": ["S–W from 2.41 to 4.32 Å", "S–W from 2.41 to 4.32 Å"], "sheet_bonds_made": ["S–W from 3.98 to 2.52 Å", "S–W from 3.98 to 2.52 Å"], "largest_move_of_a_sheet_atom_A": 1.55, "cell_moment_muB": {"r²SCAN+rVV10": 1.0, "HSE06+rVV10": 1.0, "rev-vdW-DF2": 1.0, "RPBE": 1.0}, "highest_filled_and_lowest_empty_level_from_the_upper_vacuum_eV": {"r²SCAN+rVV10": [-5.14, -4.73], "HSE06+rVV10": [-5.41, -4.61]}, "energy_of_bending_the_sheet_alone_eV": 8.65}, "path": {"about": "From above to below, in r²SCAN+rVV10, without the finer mesh. Energies count from the landing from above, and the images' include the smearing's entropy.", "steps": [{"minimum_eV": 0.0, "height_A": 3.87, "nearest_neighbours_A": {"S": [2.32]}}, {"hop": "climbed", "top_eV": 7.06, "images_height_A": [3.87, 3.56, 2.25, 1.28, -0.0, -1.24, -2.24, -3.54, -3.87], "images_eV": [0.0, 0.19, 2.69, 6.38, 7.06, 6.43, 2.74, 0.2, 0.0], "images_cell_moment_muB": [1.0, 1.0, 1.0, 1.0, 1.0, 1.0, 1.0, 1.0, 1.0]}, {"minimum_eV": 0.0, "height_A": -3.87, "nearest_neighbours_A": {"S": [2.32]}}], "higher_paths_tops_eV": [7.44]}, "structures": {"about": "Cartesian positions in Å, from r²SCAN+rVV10, of the guest and of 24 of the sheet's atoms about its way.", "cell": [[14.265, 8.236, 0.0], [-14.265, 8.236, 0.0], [0.0, 0.0, 17.0]], "empty": ["W 3.17 1.83 0.00", "W 0.00 1.83 0.00", "S 1.59 0.92 1.56", "S 1.59 0.92 -1.56", "S 0.00 3.66 1.56", "S 0.00 3.66 -1.56", "W -3.17 -3.66 0.00", "S -1.58 -4.58 1.56", "S -1.59 -4.58 -1.56", "W 0.00 -3.66 0.00", "S 1.58 -4.58 1.56", "S 1.58 -4.58 -1.56", "W -1.58 -0.92 0.00", "S 0.00 -1.83 1.56", "S 0.00 -1.83 -1.56", "W 1.59 -0.92 0.00", "S 3.17 -1.83 1.56", "S 3.17 -1.83 -1.56", "W -4.76 -0.92 0.00", "S -3.17 -1.83 1.56", "S -3.17 -1.83 -1.56", "W -3.17 1.83 0.00", "S -1.58 0.92 1.56", "S -1.58 0.92 -1.56"], "landing_from_above": ["Au -0.01 -1.86 3.85", "W 3.17 1.83 0.00", "W 0.00 1.83 0.00", "S 1.59 0.91 1.56", "S 1.59 0.92 -1.57", "S 0.00 3.66 1.56", "S 0.00 3.66 -1.56", "W -3.17 -3.66 0.00", "S -1.58 -4.58 1.56", "S -1.59 -4.58 -1.57", "W 0.00 -3.67 -0.01", "S 1.58 -4.58 1.56", "S 1.59 -4.58 -1.57", "W -1.59 -0.91 -0.01", "S 0.00 -1.83 1.53", "S 0.00 -1.83 -1.57", "W 1.59 -0.91 -0.01", "S 3.17 -1.83 1.56", "S 3.17 -1.83 -1.57", "W -4.76 -0.92 0.00", "S -3.17 -1.83 1.56", "S -3.17 -1.83 -1.57", "W -3.17 1.83 0.00", "S -1.59 0.91 1.56", "S -1.59 0.92 -1.57"], "top_of_the_path": ["Au -0.71 -1.09 0.00", "W 3.19 1.79 0.00", "W 0.02 1.89 0.00", "S 1.62 0.86 1.53", "S 1.62 0.86 -1.53", "S 0.00 3.70 1.57", "S 0.00 3.70 -1.57", "W -3.24 -3.62 0.00", "S -1.54 -4.45 1.53", "S -1.54 -4.45 -1.53", "W 0.20 -3.69 0.00", "S 1.73 -4.66 1.56", "S 1.73 -4.66 -1.56", "W -2.99 -0.26 0.00", "S 0.53 -2.03 1.76", "S 0.53 -2.03 -1.76", "W 1.91 -1.05 0.00", "S 3.44 -1.92 1.59", "S 3.44 -1.92 -1.59", "W -5.25 -1.19 0.00", "S -3.55 -1.90 1.63", "S -3.55 -1.90 -1.63", "W -3.13 2.23 0.00", "S -1.65 1.08 1.58", "S -1.65 1.08 -1.58"]}, "run_times": ["relaxation with r²SCAN+rVV10 in our DFT code (3 atoms): 5 s on 8 vCPUs (AMD EPYC).", "starting structures, relaxed by the learned potential PET-MAD-S 1.6 (81 atoms): 47 s on 4 vCPUs (AMD EPYC).", "r²SCAN+rVV10 relaxations in our DFT code, with searches for lower electronic states, 7 runs (81 to 82 atoms): 54 to 192 s each on 16 vCPUs (AMD EPYC).", "a search for resting places and paths, by the learned potential PET-MAD-S 1.6 (82 atoms): 1,071 s on 8 vCPUs (AMD EPYC).", "r²SCAN+rVV10 climbing elastic band in our DFT code, with a search for lower electronic states at its top, 2 runs (82 atoms): 1,008 to 1,104 s each on 16 vCPUs (AMD EPYC).", "single points in our DFT code, with searches for lower electronic states, by r²SCAN+rVV10, rev-vdW-DF2, RPBE, 5 runs (1 to 82 atoms): 47 to 445 s each on 16 vCPUs (AMD EPYC).", "HSE06+rVV10 single point in our DFT code, started from r²SCAN+rVV10's, with searches for lower electronic states, 4 runs (1 to 82 atoms): 10 to 27 s each on one H200.", "single points in our DFT code, with searches for lower electronic states, by r²SCAN+rVV10 (81 atoms): 143 s on 16 vCPUs (AMD EPYC).", "r²SCAN+rVV10 relaxation of the solid metal in our DFT code (1 atoms): 17 s on 8 vCPUs (AMD EPYC)."]}